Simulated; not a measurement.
{"formula": "Cs2Ni3S4", "space_group": "P6_3/mmc", "property": "Bader charges", "method": {"name": "r²SCAN+rVV10, with Bader's analysis of the density", "program": "our DFT code", "known_error": "In our tests on over 100 crystals, our DFT code's and VASP's mean charges of an element differed by 0.01 e in the median, and by about 0.3 e at most, in perchlorates, where our DFT code's match a calculation with all the electrons."}, "notes": ["A Bader charge is not an oxidation state: in a salt it's usually smaller, and in an alloy it also counts how the atoms share the space.", "Our own script averages the atoms' charges, and gives any maximum of the density on a bond between two like atoms of a non-metal or metalloid to those atoms.", "The remaining notes are on the crystal's structure and ground state.", "The gap in r²SCAN+rVV10 is typically 20 to 30% too narrow, by our tests."], "structure": {"cell": {"a": 5.81, "c": 14.951}, "sites": [["Cs", "4f", "1/3", "2/3", 0.0877], ["Ni", "6h", 0.8337, 0.6674, 0.25], ["S", "4e", 0, 0, 0.1548], ["S", "4f", "1/3", "2/3", 0.6548]], "relaxed_in": "r²SCAN+rVV10", "starting_structure": "a calculated one from the Materials Project"}, "values": {"mean_charges_e": {"Cs": 0.8, "Ni": 0.49, "S": -0.77}, "mean_basin_volumes_Å3": {"Cs": 37.1, "Ni": 13.6, "S": 25.9}}, "ground_state": {"method": "r²SCAN+rVV10", "program": "our DFT code", "energy_above_hull_meV_per_atom": 0, "magnetic_order": "none"}, "run_times": {"this_property": ["Our DFT code, r²SCAN+rVV10 single point with Bader charges (18 atoms, 147 k-points): 38 s on 4 vCPUs (AMD EPYC)."]}}